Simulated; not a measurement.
{"formula": "KYVBr6", "space_group": "P-31c", "property": "magnetocrystalline anisotropy and orbital moments", "method": {"name": "r²SCAN with spin–orbit coupling, in the projected form, by second variation", "program": "dft", "known_error": "On insulators with first-row d³ or high-spin d⁵ ions in our tests, it missed the measured anisotropy by up to 0.35 meV per magnetic atom. On eight of those in the DFT code, second variation missed by up to 0.13 meV, which was half of that crystal's measured value, and gave the wrong sign for one with a tiny anisotropy. r²SCAN has no unique form for spins that can tilt. On 60 random magnets with small cells, in the DFT code but with older PAW data and coarser k-meshes, the spin–orbit part in its multicollinear form, which we trust less, differed from the projected form's by a median of 21%, and had the other sign for 6. In the projected form, second variation came within 10% of self-consistent runs for 56 of the 58 of those that had both."}, "notes": ["These values belong to the calculated collinear order, which may well not be the real one, and another order would have others.", "The anisotropy is for 0 K, and includes the dipolar energy. We haven't tested the orbital moments against measurements.", "The remaining notes are on the crystal's structure and ground state.", "In our tests on five chlorides and bromides, the gap in r²SCAN with a U was up to 1.5 eV too narrow.", "r²SCAN+U+rVV10 can choose the wrong magnetic order, or give one to a crystal that really has none."], "caution": "Some of these results are doubtful; see the notes after them.", "values": {"anisotropy_constant_MJ_per_m3": 0.0041, "anisotropy_energy_meV_per_magnetic_atom": 0.0076, "easy_axis": "c", "direction_is_clear_of_the_known_error": false, "spin_magnetisation_T": 0.12, "orbital_moments_μB": {"spins along c": {"V": -0.008}, "spins along [1 −1 0]": {"V": -0.007}}}, "structure": {"cell": {"a": 7.011, "c": 13.975}, "sites": [["K", "2b", 0, 0, 0], ["Y", "2c", "1/3", "2/3", 0.25], ["V", "2d", "2/3", "1/3", 0.25], ["Br", "12i", 0.0146, 0.3737, 0.6378]], "relaxed_in": "r²SCAN+U+rVV10 (U = 1 eV on V)", "starting_structure": "a calculated one from the Alexandria database"}, "ground_state": {"method": "r²SCAN+U+rVV10", "program": "dft", "energy_above_hull_meV_per_atom": 30, "magnetic_order": "ferromagnetic", "kind_of_order_is_decided_in_this_method": false}, "notes_on_the_results": {"notes": ["Spin–orbit coupling is added to the collinear state by second variation. In r²SCAN the spin moments within atomic spheres are V 2.58 μB. This calculation leaves out the U, so its moments and gap differ from the ground state's. Without spin–orbit coupling, and on a rough k-mesh, the gap is about 2.6 eV.", "The easy axis comes out as c. Spins at right angles to it, along [1 −1 0], cost 0.0076 meV per magnetic atom more, so K = 0.0041 MJ/m³. K is less than semilocal functionals usually miss by in an insulator, so which direction is easier isn't settled.", "In meV per magnetic atom, the energy along [1 −1 0] less that along c is made of +0.0091 from spin–orbit coupling in second variation and −0.0015 from the dipolar fields between the atoms (without a sample's shape). Half the change in each element's spin–orbit energy is K +0.0000, Y −0.0014, V +0.0037, Br +0.0070. That splits what two elements cause together equally between them, and would add up to the first part if second order were exact.", "Orbital moments are means over a site's atoms, projected on orthogonalised (Löwdin) atomic orbitals, in second variation, and positive where parallel to the atom's spin.", "The anisotropy field 2|K|/M would be 0.088 T and the hardness 0.61, but no field, magnetic hardness or energy product is given as a value, since K's sign isn't settled.", "The dipolar part is summed over the spin density of the run without spin–orbit coupling. It leaves out each atom's field on itself, taking an atom to be all the points that lie nearest to it. With touching spheres as the atoms, it would be −0.0018 meV per magnetic atom, in place of −0.0015.", "In its projected form, r²SCAN sees the spin density only along the direction that is being tested, so a tilt of the spins away from that direction has no exchange field.", "The finest k-mesh has 256 points, with a smearing of 0.05 eV. The directions are compared by their free energies at that smearing. The PAW data and the cutoff, of 429 eV, are the defaults of the DFT code.", "The remaining notes are on the crystal's structure and ground state.", "The magnetic order is undecided, since the lowest states are too close to rank with confidence. The spins lie 7.0 Å or more apart and hardly couple, so they would be paramagnetic at all but the lowest temperatures."]}, "run_times": {"this_property": ["r²SCAN single point (18 atoms, 32 k-points, spin-polarised): 10 s on 4 vCPUs (Intel Xeon).", "NumPy and SciPy, dipolar sum over the spin density: 15 s on 4 vCPUs (Intel Xeon).", "r²SCAN single point with force-theorem magnetic anisotropy, continued from the converged state, 2 runs (18 atoms, 32 k-points, spin-polarised): 51 s and 88 s (256-point k-mesh for the non-self-consistent bands) on 4 vCPUs (Intel Xeon).", "Together these used 11 vCPU-minutes."]}}